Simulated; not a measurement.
{"formula": "La4Rh7Sb6", "space_group": "Im-3m", "property": "orbital make-up of the electronic states", "method": {"name": "r²SCAN, with Löwdin's projections of the states", "program": "our DFT code", "known_error": "In our tests on 61 crystals, our DFT code and VASP agreed within 0.05 eV on a centre and 1 point on a share nine times in ten, but another choice of orbitals often changes a share by 10 to 60% of itself, and typically moves a centre by 0.1 eV, or by 0.3 for an early metal's d and 0.7 for a metal's p."}, "notes": ["Our DFT code projects the states on free atoms' orbitals, made orthogonal by Löwdin's method, and our own script averages over energy, so counts and shares are approximate.", "A shell's centre is the mean energy of the middle 80% of its filled states, over all its element's atoms, and its marks are the means around their 10% and 90% points. Its count includes its share of the bonds, so a formally empty shell has one too.", "Energies are from the Fermi level, and states are counted down to −12 eV, or −17 for La 5d, Sb 5s and Sb 5p. A shell may have gaps between its marks, so its centre is a mean and needn't be a level. Weight in a distant band can pull a mark far out, and the centre too.", "Densities of states are of both spins, and are converged to about 5%, except beside narrow peaks and in dips. Those at the Fermi level are averaged over about 0.1 eV, so beside a steep edge they take in its tail.", "The rest of the states lies in shells that aren't named, such as most elements' outer s, or in no orbital, as between the atoms. Most metals' empty p shells aren't projected on, so their neighbours' counts and shares take in part of that weight.", "The d shell of La is wide enough to take in part of the neighbours' states, so its weight in the filled states and at the Fermi level can be too high.", "The f shell of La is empty in the free atom, so its count is mixed in from other states, and its weight in the filled states and at the Fermi level depends much on the projection.", "These states are calculated without spin–orbit coupling, which would split Sb 5p."], "structure": {"cell": {"a": 8.992}, "sites": [["La", "8c", 0.25, 0.25, 0.25], ["Rh", "2a", 0, 0, 0], ["Rh", "12d", 0.25, 0, 0.5], ["Sb", "12e", 0.3243, 0, 0]], "relaxed_in": "r²SCAN", "starting_structure": "a calculated one from the Alexandria database"}, "values": {"filled_shells": {"La 5d": {"electrons_per_atom": 2.2, "centre_eV": -3.04, "lower_mark_eV": null, "upper_mark_eV": -0.6}, "La 4f": {"electrons_per_atom": 0.2, "centre_eV": -2.37, "lower_mark_eV": -4.6, "upper_mark_eV": -0.8}, "Rh 4d": {"electrons_per_atom": 8.4, "centre_eV": -2.57, "lower_mark_eV": -4.4, "upper_mark_eV": -1.2}, "Sb 5s": {"electrons_per_atom": 1.5, "centre_eV": -10.11, "lower_mark_eV": -11.2, "upper_mark_eV": -6.2}, "Sb 5p": {"electrons_per_atom": 3.3, "centre_eV": -3.69, "lower_mark_eV": -5.4, "upper_mark_eV": -1.2}}, "states_at_the_fermi_level_per_eV_per_atom": 0.58, "mean_states_per_eV_per_atom_in_ranges_from_the_fermi_level": {"−1.5 to 0 eV": 0.5, "−0.3 to 0 eV": 0.42, "0 to 0.3 eV": 0.61, "0 to 1.5 eV": 0.53}, "shares_at_the_fermi_level_percent": {"Rh 4d": 54, "Sb 5p": 19, "La 5d": 19, "Sb 5s": 3, "La 4f": 1, "the rest": 3}, "states_at_the_fermi_level_per_eV_per_atom_of_its_element": {"La 5d": 0.47, "La 4f": 0.035, "Rh 4d": 0.77, "Sb 5s": 0.044, "Sb 5p": 0.32}}, "ground_state": {"method": "r²SCAN", "program": "our DFT code", "energy_above_hull_meV_per_atom": 32, "magnetic_order": "none"}, "notes_on_the_results": {"notes": ["Part of La 5d lies far down, among the s bands, which pull its lower mark down to −7.7 eV, so that isn't given as a value.", "Within 1.5 eV of the Fermi level the density of states, per eV and atom and averaged over about 0.1 eV, is highest (0.80) at +0.60 eV. It stays above half of that from −0.13 to +1.08 eV. Within 1.5 eV of the Fermi level it is lowest (0.35) at +1.30 eV."]}, "run_times": {"this_property": ["Our DFT code, r²SCAN single point with density of states (17 atoms, 6×6×6 k-mesh, 11×11×11 k-mesh for the density of states): 30 s on 16 vCPUs (AMD EPYC)."]}}